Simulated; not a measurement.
{"formula": "ErTmAg2Te4", "space_group": "Cmm2", "property": "refractive index and optical absorption", "method": {"name": "r²SCAN+rVV10 by independent particles, moved to HSE06's gap, without excitons, local fields, phonons or spin–orbit coupling", "program": "our DFT code", "known_error": "We have no test with 4f electrons held in the core, and in our tests on 54 other crystals with direct gaps over 1.2 eV, it missed the refractive index measured below the gap by 3% on average."}, "notes": ["If p, d or f levels of Te form a band edge, spin–orbit coupling mixes them, which can brighten a weak or forbidden transition, though not one that parity forbids, and can shrink the spread between polarisations. The 4f electrons of Er and Tm are held in the core, so every transition from or to them is missing, and the real crystal can absorb light below these onsets.", "The onsets share the error of HSE06's gap. In our tests on 80 compounds of Cu or Ag, HSE06 missed the measured gap by 0.35 eV on average, and was usually too narrow.", "Coordinates of k are in the reciprocal axes of the conventional cell.", "The remaining notes are on the crystal's structure and ground state.", "Er and Tm are calculated as trivalent, with their 4f electrons held in the core, so those moments and levels are left out. Their PAW files are pslibrary's, regenerated with an added f projector that was set by agreement with VASP.", "Tm's empty 4f level may really lie below the conduction band, and narrow the gap.", "r²SCAN+rVV10 puts Cu's and Ag's filled d levels too high, so such a compound's gap is typically 0.6 to 1.1 eV too narrow, and can close.", "The ground state's values with spin–orbit coupling are our DFT code's without it, plus the changes that VASP finds in r²SCAN, since our DFT code can't add it with our PAW files that hold 4f electrons in the core."], "caution": "Some of these results are doubtful; see the notes after them.", "values": {"refractive_index_at_long_wavelengths": 3.08, "electronic_permittivity": 9.51, "refractive_index_at_589_nm": 3.73, "refractive_index_at_589_nm_by_polarisation": {"along a": 3.75, "along b": 3.75, "along c": 3.7}, "birefringence_at_long_wavelengths": 0.088, "birefringence_at_589_nm": 0.051, "abbe_number": null, "onset_of_direct_absorption_at_1_per_μm_eV": 1.95, "onset_above_band_gap_eV": 0.54, "onset_of_direct_absorption_at_10_per_μm_eV": 2.58, "direct_absorption_at_589_nm_per_μm": 2.6, "efficiency_of_an_ideal_solar_cell_0.5_μm_thick_by_direct_absorption_percent": 18.8}, "structure": {"cell": {"a": 9.969, "b": 9.969, "c": 4.579}, "sites": [["Ag", "4c", 0.25, 0.25, 0], ["Er", "2a", 0, 0, 0.1962], ["Tm", "2b", 0, 0.5, 0.8023], ["Te", "4d", 0.2982, 0, 0.2899], ["Te", "4e", 0, 0.2031, 0.7087]], "relaxed_in": "r²SCAN+rVV10", "starting_structure": "a calculated one from the Open Quantum Materials Database"}, "ground_state": {"method": "r²SCAN+rVV10", "program": "our DFT code", "energy_above_hull_meV_per_atom": 0, "magnetic_order_without_4f_moments": "none"}, "notes_on_the_results": {"notes": ["Every transition is moved up by 0.36 eV, which makes the least direct gap 1.45 eV, as in HSE06. The band gap in HSE06 is 1.41 eV, and without phonons nothing is absorbed between the two.", "The transition across r²SCAN+rVV10's least direct gap, at a point near k = (0, 0, 0.03), is forbidden or nearly so: its Kane energy 2|p|²/m is under 0.01 eV. The first transition at that point whose mean Kane energy is 1 eV or more lies 0.57 eV higher.", "Direct absorption that is under 1 per μm, but can still matter in a thick piece, begins at the least direct gap of 1.45 eV.", "Some polarisation reaches 1 per μm at 1.83 eV, and at 2.09 eV all of them do, a spread of 0.26 eV. By axis, it is first reached at 2.09 eV along a, 2.07 eV along b and 1.83 eV along c.", "Up to 8 eV, the mean ε₂, smoothed by 0.1 eV, has peaks of 14 at 2.8 eV and 13 at 3.5 eV.", "Light of 589 nm lies above the direct gap, so the index there is the real part of a complex one, which we haven't tested and which can change fast with the wavelength. The mean index rises by 1.1406 from 656 to 486 nm, for an Abbe number of 2.4, which doesn't count, since the crystal absorbs at or near those wavelengths.", "Sunlight (AM1.5G) offers 32.7 mA/cm² above the band gap of 1.41 eV, of which a film 500 nm thick on a mirror, with no reflection at its front, absorbs 18.7. With only the radiative loss of a perfect absorber with that gap, a film's efficiency would be 18.8%.", "Spin–orbit coupling, which is left out, narrows the least direct gap by an estimated 0.06 eV, and may move the onsets by as much."]}, "run_times": {"this_property": ["Our DFT code, HSE06 single point with band energies (8 atoms, 64 k-points, bands at 3 k-points): 3.2 min on 16 vCPUs (Intel Xeon).", "Our DFT code, r²SCAN+rVV10 single point with independent-particle optics (8 atoms, 64 k-points, 113 bands, k·p interpolation between the k-points): 1.9 min on 4 vCPUs (Intel Xeon).", "Our DFT code, r²SCAN+rVV10 single point with independent-particle optics (8 atoms, 64 k-points, 1 k-point for the optics, 24 empty bands): 36 s on 4 vCPUs (Intel Xeon).", "Together these used 62 vCPU-minutes."]}}